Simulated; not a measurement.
{"formula": "V4InGaN2", "space_group": "P-6m2", "property": "Bader charges", "method": {"name": "r²SCAN, with Bader's analysis of the density", "program": "our DFT code", "known_error": "In our tests on over 100 crystals, our DFT code's and VASP's mean charges of an element differed by 0.01 e in the median, and by about 0.3 e at most, in perchlorates, where our DFT code's match a calculation with all the electrons."}, "notes": ["A Bader charge is not an oxidation state: in a salt it's usually smaller, and in an alloy it also counts how the atoms share the space.", "Our own script averages the atoms' charges, and gives any maximum of the density on a bond between two like atoms of a non-metal or metalloid to those atoms.", "Electrons between the atoms, as in an electride, count as an atom's unless the density has a maximum there.", "The remaining notes are on the crystal's structure and ground state.", "r²SCAN can give a metal moments that are too large, or that the real one lacks, and can choose the wrong order."], "caution": "The crystal's structure or ground state is in some doubt; see the notes after the results.", "values": {"mean_charges_e": {"V": 1.21, "In": -0.56, "Ga": -0.72, "N": -1.77}, "mean_basin_volumes_Å3": {"V": 10.0, "In": 22.0, "Ga": 19.0, "N": 10.2}}, "structure": {"cell": {"a": 3.012, "c": 12.899}, "sites": [["V", "2g", 0, 0, 0.3395], ["V", "2h", "1/3", "2/3", 0.182], ["In", "1a", 0, 0, 0], ["Ga", "1d", "1/3", "2/3", 0.5], ["N", "2i", "2/3", "1/3", 0.2592]], "relaxed_in": "r²SCAN", "starting_structure": "a calculated one from the Open Quantum Materials Database"}, "ground_state": {"method": "r²SCAN", "program": "our DFT code", "energy_above_hull_meV_per_atom": 65, "magnetic_order": "antiferromagnetic", "kind_of_order_is_decided_in_this_method": false}, "notes_on_the_results": {"notes": ["The remaining notes are on the crystal's structure and ground state.", "The magnetic order is undecided, since the lowest states are too close to rank with confidence."]}, "run_times": {"this_property": ["Our DFT code, r²SCAN single point with Bader charges (16 atoms, 578 k-points, spin-polarised): 62 s on 16 vCPUs (AMD EPYC)."]}}